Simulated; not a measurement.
{"formula": "Ti3Sb2(PO4)6", "space_group": "R3", "property": "effective masses", "method": {"name": "r²SCAN without spin–orbit coupling or phonons, as the bare bands' conductivity masses, averaged over each edge's carriers at 300 K", "program": "The DFT code and BoltzTraP2 26.3.1"}, "notes": ["A carrier's mass is the harmonic mean over directions.", "The distance to the next band is the least at one k-point, among the states within 0.1 eV of the edge.", "A density-of-states mass gives the effective density of states at 300 K, and can lie under the conductivity mass where a band isn't parabolic.", "Values are capped at 50 mₑ. A heavier mass is only rough, and the interpolation's noise can make it far too light.", "Coordinates of k are in the reciprocal axes of the conventional cell.", "The remaining notes are on the crystal's structure and ground state.", "The gap in r²SCAN is typically 20 to 30% too narrow, by our tests."], "caution": "Some of these results are doubtful; see the notes after them.", "structure": {"cell": {"a": 8.398, "c": 22.856}, "sites": [["Ti", "3a", 0, 0, 0], ["Ti", "3a", 0, 0, 0.2062], ["Ti", "3a", 0, 0, 0.5249], ["Sb", "3a", 0, 0, 0.3751], ["Sb", "3a", 0, 0, 0.8193], ["P", "9b", -0.0024, 0.3554, 0.9469], ["P", "9b", 0.0156, 0.7242, 0.1049], ["O", "9b", 0.0008, 0.4543, 0.0015], ["O", "9b", 0.0162, 0.8365, 0.4447], ["O", "9b", 0.052, 0.833, 0.049], ["O", "9b", 0.0502, 0.8427, 0.158], ["O", "9b", 0.0718, 0.8494, 0.7713], ["O", "9b", 0.1546, 0.4748, 0.2312], ["O", "9b", 0.1817, 0.4565, 0.621], ["O", "9b", 0.1874, 0.4502, 0.9174]], "relaxed_in": "r²SCAN", "starting_structure": "a calculated one from the Alexandria database"}, "values": {"electron_mass_mₑ": "over 50", "electron_masses_by_direction_mₑ": {"in the ab plane": "over 50", "along c": 41}, "electron_density_of_states_mass_mₑ": 22, "effective_density_of_conduction_states_at_300_K_per_cm3": 2.6e+21, "conduction_bottom_at": "zone-boundary point k = (0, 0, 1.5)", "distance_to_the_next_conduction_band_eV": 0.0, "hole_mass_mₑ": 9.9, "hole_masses_by_direction_mₑ": {"in the ab plane": 8.6, "along c": 14}, "hole_density_of_states_mass_mₑ": 13, "effective_density_of_valence_states_at_300_K_per_cm3": 1.2e+21, "valence_top_at": "zone-boundary point k = (0, 0.5, 1)", "distance_to_the_next_valence_band_eV": 0.2}, "ground_state": {"method": "r²SCAN", "program": "dft", "energy_above_hull_meV_per_atom": 70, "magnetic_order": "none"}, "notes_on_the_results": {"notes": ["Electrons, whose edge lies at the zone-boundary point k = (0, 0, 1.5): 76 mₑ in the ab plane and 40.9 along c, with a harmonic mean of 59. Their density-of-states mass, with all bands and valleys, is 21.9 mₑ. At the edge's own wavevector, the next band lies 0.09 eV higher. Among the states within 0.1 eV of the edge, that vertical distance falls to zero."], "on_the_method": {"known_error": "We have no test on bands as narrow as its electrons' and holes', whose masses depend strongly on the functional, and whose real carriers often hop as small polarons."}}, "run_times": {"this_property": ["r²SCAN single point with band energies, 4 runs (35 atoms, 25 k-points): from 12 s (bands at 23 k-points) to 2.4 min (bands at 320 k-points) on 16 vCPUs (AMD EPYC), summing to 5.8 min.", "BoltzTraP2, band interpolation and Boltzmann transport (35 atoms, 10 bands, 169 irreducible k-points): 4 s on 4 vCPUs (AMD EPYC).", "Together these used 92 vCPU-minutes."]}}